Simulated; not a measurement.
{"formula": "PdGeO4", "space_group": "C2/m", "property": "point defect", "of": {"defect": "Cl on O's site", "site": ["O", "4i", 0.1097, 0, 0.3792]}, "method": {"name": "DD-RSH-CAM supercell at one k-point, with the atoms held where r²SCAN+rVV10 left them after a search in PBEsol, and corrected for its size", "program": "VASP 6.6.1, with our DFT code for the band gap and the permittivities, and pydefect 0.10.1 for the correction", "known_error": "Seventeen donors' levels were 0.19 eV from measured ones on average, but the six deeper than 0.1 eV were 0.4 off and the worst 1.7."}, "notes": ["Charges from +1 to −1 were calculated, in a supercell of 72 atoms whose images lie 9.9 Å apart. There, at one mean-value k-point, away from Γ, VASP relaxed eleven defect structures with PBEsol, and then, with r²SCAN+rVV10, the best at each charge that the defect held. A relaxation stops, often at its first step in the second functional, once it is predicted to gain under 4 meV more in the first or 8 meV in the second, and that gain is counted. One that runs out of steps may have up to 50 meV left. The size correction (after Kumagai and Oba) uses a static permittivity of 3.7 to 14.9 by axis. Of two sites it is on the one that is lowest at a charge of +1, by 0.12 eV in PBEsol. Its other charges were started only there, and on another site its levels may differ.", "VASP then ran DD-RSH-CAM on three of the defect's structures and on the perfect cell, with the atoms held. Those are the states that were stable in r²SCAN or might become so, and the hybrid hasn't tested any other charge. The valence-band top is the perfect cell's highest level, moved by r²SCAN's step from its k-point to the true top, and the gap of 4.1 eV is DD-RSH-CAM's by our DFT code. DD-RSH-CAM's share of exact exchange falls from 100% at short range to 17% at long range, which is the inverse of the crystal's electronic permittivity, and is half way between at 0.3 Å. Where a band edge is made of d levels whose shell isn't full, DD-RSH-CAM's gap can be far too wide: by 1 to 3 eV in the monoxides from MnO to NiO (Liu et al., 2020, J. Phys.: Condens. Matter 32, 015502). In our tests it is 0.7 eV too wide in TiO₂, whose shell is empty, and in LiCoO₂, whose cobalt has no moment, it is 6.5 eV where HSE06 gives 4.2.", "Only the nearest neighbours are listed, so longer bonds may be left out.", "The remaining notes are on the crystal's structure and ground state.", "In our tests on compounds of Rh, Ir, Pd, Pt or Au with oxygen or a halogen, the gap in r²SCAN+rVV10 was typically 30 to 50% narrower than HSE06's, which may itself be too wide."], "caution": "Some of these results are doubtful; see the notes after them.", "values": {"host_band_gap_eV": 4.08, "stable_charges": [1, 0], "further_charges_may_be_stable": true, "transition_levels": [{"charges": "+1/0", "above_valence_band_eV": 2.48, "below_conduction_band_eV": 1.59}]}, "structure": {"cell": {"a": 8.943, "b": 2.937, "c": 5.132, "beta": 101}, "sites": [["Pd", "2a", 0, 0, 0], ["Ge", "2d", 0, 0.5, 0.5], ["O", "4i", 0.1097, 0, 0.3792], ["O", "4i", 0.3891, 0, 0.1441]], "relaxed_in": "r²SCAN+rVV10", "starting_structure": "a calculated one from the Alexandria database"}, "ground_state": {"method": "r²SCAN+rVV10", "program": "our DFT code", "energy_above_hull_meV_per_atom": 95, "magnetic_order": "none"}, "notes_on_the_results": {"notes": ["As the Fermi level rises through the gap, the defect's charge goes from +1 to 0. (+1/0) lies 2.48 eV above the valence-band top and 1.59 eV below the conduction-band bottom. No negative state was found to be stable in the gap (but no starting structure put a second electron into the first one's distortion).", "Counting from the valence-band top, the study from r²SCAN+rVV10's energies, in HSE06's gap of 3.1 eV, has (+1/0) at 2.17 eV. That puts (+1/0) 0.94 eV below HSE06's conduction-band bottom. That study's energy at a charge of 0 isn't plain r²SCAN's, whose self-interaction tends to spread a carrier. The trapped electron's energy is taken from its orbital, as calculated in the same structure without that carrier. Not all of that study's levels are settled.", "At a charge of +1, it has 1 Pd at 2.27 Å, 2 Ge at 2.43 Å and 3 O at 2.68 Å, where O had 2 Ge at 1.93 Å and 1 Pd at 2.01 Å, and lies 0.4 Å off the site. At a charge of 0, with one unpaired electron and 56% of the atoms' spin on one Pd, it has 2 Ge at 2.37 Å, 1 Pd at 2.40 Å and 6 O at 2.66 to 2.85 Å, where O had 2 Ge at 1.93 Å, 1 Pd at 2.01 Å and 3 O at 2.51 to 2.85 Å, and lies 0.4 Å off the site.", "With self-interaction taken out, the study in r²SCAN traps an electron 0.94 eV from the conduction-band bottom, at a charge of 0. Methods can differ by half an eV or more on such a carrier, even on one structure.", "At a charge of −1 the extra electrons spread widely from each of the search's usual starting structures that settled in PBEsol, whose conduction band lies too low. So four distorted starting structures were relaxed again at a k-point where that band lies 0.10 eV higher. None gave a settled structure with those electrons localised in the gap. A DX centre isn't ruled out."]}, "run_times": {"this_property": ["Our DFT code, r²SCAN DFPT permittivity and Born charges with their ground state (6 atoms, 240 k-points, further k-points of its own for the field's response): 8 s on 16 vCPUs (AMD EPYC).", "Our DFT code, RPA@r²SCAN dielectric matrix at one q-point with its ground state (6 atoms, 9 k-points, 594 empty bands, 150 eV screening cutoff): 10 s on 4 vCPUs (Intel Xeon).", "Our DFT code, DD-RSH-CAM single point (6 atoms, 128 k-points): 29 s on 16 vCPUs (Intel Xeon).", "Our DFT code, DD-RSH-CAM's screened stand-in single point with band energies (6 atoms, 128 k-points, bands at 4 k-points): 29 s on 16 vCPUs (AMD EPYC).", "Our DFT code, r²SCAN single point, 2 runs (6 atoms): 5 s (128 k-points) and 9 s (648 k-points) on 4 vCPUs (AMD EPYC).", "Our DFT code, r²SCAN single point with band energies, 3 runs (6 atoms, 128 k-points): from 6 s (bands at 45 k-points) to 8 s (bands at 235 k-points) on 4 vCPUs (AMD EPYC), summing to 20 s.", "Our DFT code, HSE06 single point with band energies (6 atoms, 128 k-points, bands at 4 k-points): 43 s on 16 vCPUs (AMD EPYC).", "Our DFT code, r²SCAN single point with band energies (6 atoms, 288 k-points, bands at 4 k-points): 7 s on 4 vCPUs (AMD EPYC).", "Our DFT code, r²SCAN DFPT Γ-point phonons, permittivity and Born charges with their ground state (6 atoms, 240 k-points, further k-points of its own for the field's response): 17 s on 16 vCPUs (AMD EPYC).", "pydefect, finite-size charge corrections, 16 runs: 2 to 3 s each on 4 vCPUs, summing to 42 s.", "Its runs, timed or not, include those on the perfect crystal, and the semilocal search for the defect's structures."]}}